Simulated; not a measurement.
{"formula": "Cs2RbPuBr6", "space_group": "P2_1/c", "property": "orbital make-up of the electronic states", "method": {"name": "r²SCAN+U (U = 1 eV on Pu), with Löwdin's projections of the states", "program": "dft", "known_error": "We haven't tested it with a U on an f shell, and without a U another choice of orbitals often changes a share by 10 to 60% of itself, and typically moves a centre by 0.1 eV, or by 0.3 for an early metal's d and 0.7 for a metal's p."}, "notes": ["The DFT code projects the states on free atoms' orbitals, made orthogonal by Löwdin's method, and our own script averages over energy, so counts and shares are approximate.", "A shell's centre is the mean energy of the middle 80% of its filled states, over all its element's atoms, and its marks are the means around their 10% and 90% points. Its count includes its share of the bonds, so a formally empty shell has one too.", "Energies are from the valence-band top, and states are counted down to −12 eV, or −17 for Cs 5p, Rb 4p, Pu 6d and Br 4p. A shell may have gaps between its marks, so its centre is a mean and needn't be a level. Weight in a distant band can pull a mark far out, and the centre too.", "The U lowers the filled states of the shell that it acts on and raises the empty ones, so these figures depend on its size.", "In reality the 5f states of Pu are much changed by spin–orbit coupling and by correlation, which are left out, so their figures are only a rough guide.", "The shares of the highest filled and the lowest empty state are means over any states that are degenerate with them. Those within 0.3 eV can differ, since a flatter band nearby can outweigh that state.", "The rest of the states lies in shells that aren't named, such as most elements' outer s, or in no orbital, as between the atoms. Most metals' empty p shells aren't projected on, so their neighbours' counts and shares take in part of that weight.", "The empty d shell of Cs isn't projected on, so the other atoms' shares take in part of that weight.", "The d shell of Pu is wide enough to take in part of the neighbours' states, so its weight in the filled states can be too high.", "These states are calculated without spin–orbit coupling, which would split Br 4p, Cs 5p and Rb 4p.", "The remaining notes are on the crystal's structure and ground state.", "With spin–orbit coupling a gap in r²SCAN+U is usually too narrow, so it needn't be nearer the real one than the gap without.", "r²SCAN+U can choose the wrong magnetic order, or give one to a crystal that really has none."], "caution": "The crystal's structure or ground state is in some doubt; see the notes after the results.", "values": {"filled_shells": {"Cs 5p": {"electrons_per_atom": 6.0, "centre_eV": -7.51, "lower_mark_eV": -7.5, "upper_mark_eV": -7.5}, "Rb 4p": {"electrons_per_atom": 6.0, "centre_eV": -10.03, "lower_mark_eV": -10.1, "upper_mark_eV": -10.0}, "Pu 6d": {"electrons_per_atom": 1.9, "centre_eV": null, "lower_mark_eV": null, "upper_mark_eV": -2.1}, "Pu 5f": {"electrons_per_atom": 5.2, "centre_eV": -0.56, "lower_mark_eV": -1.9, "upper_mark_eV": 0.0}, "Br 4p": {"electrons_per_atom": 5.5, "centre_eV": -1.87, "lower_mark_eV": -2.6, "upper_mark_eV": -1.3}}, "shares_within_0.3_eV_of_the_valence_band_top_percent": {"Pu 5f": 89, "Br 4p": 11, "the rest": 1}, "shares_within_0.3_eV_of_the_conduction_band_bottom_percent": {"Pu 5f": 92, "Br 4p": 6, "the rest": 1}, "shares_of_the_highest_filled_state_percent": {"Pu 5f": 99}, "shares_of_the_lowest_empty_state_percent": {"Pu 5f": 93, "Br 4p": 5, "the rest": 2}, "other_spins_edge_below_the_valence_band_top_eV": 1.2, "other_spins_edge_above_the_conduction_band_bottom_eV": 1.71, "top_and_bottom_have_opposite_spins": false}, "structure": {"cell": {"a": 8.231, "b": 8.819, "c": 14.587, "beta": 124.96}, "sites": [["Cs", "4e", 0.2757, 0.0729, 0.75], ["Rb", "2a", 0, 0, 0], ["Pu", "2d", 0.5, 0, 0.5], ["Br", "4e", 0.1732, 0.0299, 0.2694], ["Br", "4e", 0.2578, 0.6784, 0.0456], ["Br", "4e", 0.3805, 0.2232, 0.052]], "relaxed_in": "r²SCAN+U (U = 1 eV on Pu)", "starting_structure": "a calculated one from the Alexandria database"}, "ground_state": {"method": "r²SCAN+U", "program": "dft", "energy_above_hull_meV_per_atom": 9, "magnetic_order": "ferromagnetic", "kind_of_order_is_decided_in_this_method": false}, "notes_on_the_results": {"notes": ["Part of Pu 6d lies far down, among the s bands, which pull its lower mark down to −14.1 eV, and can pull its centre too, which comes out at −4.50 eV, so neither is given as a value.", "The highest energy at which Cs 5p holds most of the states is −7.46 eV, and the next band begins 4.20 eV above that. The highest energy at which Rb 4p holds most of the states is −10.01 eV, and the next band begins 2.45 eV above that.", "The remaining notes are on the crystal's structure and ground state.", "The ground state's moments on plutonium are the spins alone, without the orbital moments that spin–orbit coupling brings. The real moments on plutonium, and their order, may be quite different, or they may vanish.", "The magnetic order is undecided, since the lowest states are too close to rank with confidence. The spins lie 8.2 Å or more apart and hardly couple, so they would be paramagnetic at all but the lowest temperatures.", "The electrons with a U may settle in several states, and this is the lowest that a search found in this cell."]}, "run_times": {"this_property": ["r²SCAN+U single point with density of states (20 atoms, 3×3×3 k-mesh, 245-point k-mesh for the density of states, spin-polarised): 4.2 min on 16 vCPUs (Intel Xeon)."]}}